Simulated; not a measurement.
{"formula": "Sc3Co", "space_group": "Immm", "property": "magnetic ground state among collinear orders", "method": {"name": "r²SCAN", "program": "dft", "known_error": "On metals of V to Ni other than oxides and halides in our tests, it told rightly whether a magnet has a net moment or is an antiferromagnet in 82 of 96, made strong magnets' net moments 14% too large on average, and gave moments to 13 of 22 that have no magnetic order. Its competing phases and elements may have used any of our builds. Put on one zero, their energies agreed within 0.13 meV per atom in nine of ten, but about one magnetic run in fifty ended in another state."}, "notes": ["The moments are spins alone, and a site's is that within a sphere whose radius is about 0.4 of its atom's shortest bond.", "A label such as Sc1 counts that element's sites, in the structure's order.", "The polarisation is averaged over about 0.1 eV.", "Moments that are too large can reverse the polarisation's sign, as they do in iron.", "r²SCAN puts the magnetic metals Cr, Fe and Co too low in energy beside many of their compounds, so one that has been made can seem unstable, most of all where that element is among its competing phases.", "In our tests r²SCAN made most magnetic metals' net moments too large, a few by over half. A weak moment can be several times too large, and even a large one may not be real."], "caution": "Some of these results are doubtful; see the notes after them.", "structure": {"cell": {"a": 3.301, "b": 4.866, "c": 9.939}, "sites": [["Sc", "2a", 0, 0, 0], ["Sc", "4j", 0.5, 0, 0.2988], ["Co", "2c", 0.5, 0.5, 0]], "relaxed_in": "r²SCAN", "starting_structure": "a calculated one from the Alexandria database"}, "values": {"magnetic_order": "ferrimagnetic", "kind_of_order_is_decided_in_this_method": true, "net_moment_μB_per_formula_unit": 0.13, "magnetisation_T": 0.019, "site_moments_μB": {"Sc1": -0.15, "Sc2": -0.16, "Co": 1.18}, "spin_polarisation_at_fermi_level_percent": 15, "list_of_orders": [{"order": "parallel spins on Co", "energy_meV_per_magnetic_atom": 0}, {"order": "spins opposed in none of the Co–Co pairs at 3.30 Å, half at 4.87 Å and 1/4 at 5.77 Å", "energy_meV_per_magnetic_atom": 4.2}, {"order": "spins opposed in none of the Co–Co pairs at 3.30 Å, all at 4.87 Å and half at 5.77 Å", "energy_meV_per_magnetic_atom": 12.8}, {"order": "spins opposed in none of the Co–Co pairs at 3.30 Å, none at 4.87 Å and all at 5.77 Å", "energy_meV_per_magnetic_atom": 15.5}, {"order": "spins opposed in all of the Co–Co pairs at 3.30 Å, all at 4.87 Å and half at 5.77 Å", "energy_meV_per_magnetic_atom": 90}]}, "ground_state": {"method": "r²SCAN", "program": "dft", "energy_above_hull_meV_per_atom": 35}, "notes_on_the_results": {"notes": ["By their coarse meshes of k-points, the list's energies can be several meV off.", "Another structure of this formula, one built by analogy with a form of Y₃Co, in space group P2_12_12_1, lies 19 meV per atom below the crystal.", "Another structure of this formula, in space group Pnma, lies 16 meV per atom below the crystal.", "The sites' moments are largely cancelled by an opposed spin that is spread over the other atoms and between them.", "This is the lowest state found from ten collinear starts. The list's distances and energies, per Co, are from rougher runs with fewer k-points, on the structure relaxed from parallel spins. With the two compared states relaxed and with the full k-points, the best other state of short period whose large spins aren't parallel (spins opposed in none of the pairs at 3.30 Å, all at 4.87 Å and half at 5.77 Å) lies 12.4 meV per Co higher. An order that turns over less often, as with two layers up and two down, or unevenly, as with one spin in four, lies closer to parallel spins, at +4.7 meV per Co with the full k-points, but isn't counted as the best other state. The list leaves out further states, from +79 up."]}}